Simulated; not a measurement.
{"formula": "AuPO4", "space_group": "C2/c", "property": "dielectric response", "method": {"name": "r²SCAN perturbation theory, at 0 K", "program": "dft", "known_error": "In our tests against measurements, in r²SCAN, electronic permittivities under 5, in transition metals' compounds, were typically 10% off (4 crystals), and static ones under 20 were 4% off (85, mostly measured at room temperature)."}, "notes": ["The indices and the reflectance, at normal incidence, hold well below the gap and above the vibrations, and the polarisability is by Clausius and Mossotti's relation. A single permittivity is a mean over directions, and the single index and the reflectance follow from the mean electronic permittivity. The principal indices are listed lowest first, and the birefringence is their spread.", "Tensors have x along a and y in the plane of a and b, and a Born tensor is that of the atom at its site's listed position, with a row for each direction of the field. An element's sites are numbered in the structure's order.", "The listed frequencies are harmonic, at Γ and transverse, with each degenerate set given once. Stability away from Γ wasn't calculated.", "The values leave out spin–orbit coupling.", "The remaining notes are on the crystal's structure and ground state.", "In our tests on compounds of Rh, Ir, Pd, Pt or Au with oxygen or a halogen, the gap in r²SCAN was typically 30 to 50% narrower than HSE06's, which may itself be too wide."], "structure": {"cell": {"a": 7.73, "b": 5.743, "c": 7.73, "beta": 97.72}, "sites": [["Au", "4c", 0.25, 0.25, 0], ["P", "4e", 0, 0.0757, 0.25], ["O", "8f", 0.0205, 0.2267, 0.0882], ["O", "8f", 0.1693, 0.069, 0.7858]], "relaxed_in": "r²SCAN", "starting_structure": "a calculated one from the Materials Project"}, "values": {"static_permittivity": 5.75, "electronic_permittivity": 3.87, "ionic_permittivity": 1.89, "refractive_index": 1.97, "principal_refractive_indices": [1.841, 1.936, 2.113], "birefringence": 0.273, "reflectance_below_the_gap": 0.106, "electronic_polarisability_Å3_per_formula_unit": 9.92, "static_permittivity_tensor": [[6.02, 0, -0.51], [0, 5.07, 0], [-0.51, 0, 6.16]], "electronic_permittivity_tensor": [[4.03, 0, -0.35], [0, 3.39, 0], [-0.35, 0, 4.19]], "born_charges_e": [{"site": "Au", "mean": 2.5, "tensor": [[2.94, 0.9, -0.11], [1.41, 1.76, 0.48], [-0.49, 0.61, 2.81]]}, {"site": "P", "mean": 4.26, "tensor": [[4.29, 0, -2.41], [0, 4.09, 0], [2.09, 0, 4.41]]}, {"site": "O1", "mean": -1.74, "tensor": [[-1.94, -0.61, 1.41], [-0.4, -1.32, 0.9], [0.43, 0.79, -1.96]]}, {"site": "O2", "mean": -1.64, "tensor": [[-1.67, -0.78, -0.15], [-1.0, -1.61, -0.64], [-1.23, -0.93, -1.65]]}], "infrared_active_frequencies_cm-1": [98, 113, 143, 216, 241, 256, 337, 351, 388, 423, 528, 616, 645, 671, 945, 961, 965, 998], "permittivity_that_each_adds": [0.08, 0.02, 0.02, 0.09, 0.01, 0.19, 0.0, 0.09, 0.16, 0.02, 0.04, 0.09, 0.0, 0.12, 0.21, 0.39, 0.06, 0.29], "other_optical_frequencies_cm-1": [126, 160, 199, 297, 315, 350, 396, 485, 593, 606, 627, 956, 1006, 1053, 1094], "highest_polar_longitudinal_frequency_cm-1": 1115}, "ground_state": {"method": "r²SCAN", "program": "dft", "energy_above_hull_meV_per_atom": 0, "magnetic_order": "none"}, "notes_on_the_results": {"notes": ["Of the 1.89 that the ions add to the mean permittivity, 0.39 comes from the vibration at 961 cm⁻¹ (kinetic energy 63% O and 37% P), 0.29 from that at 998 cm⁻¹ (64% O and 35% P) and 0.21 from that at 945 cm⁻¹ (69% O and 31% P). The lowest vibration that adds 0.1 or more is at 256 cm⁻¹ (52% O and 39% Au), and adds 0.19. The polar vibrations' mean frequency, weighted by what each adds and taken over inverse squares, is 400 cm⁻¹. That leaves out those under 113 cm⁻¹, which together add only 0.08.", "The lowest optical vibration's kinetic energy is 86% Au and 12% O, and the highest one's 62% O and 38% P.", "The structure's symmetry forbids piezoelectricity."]}, "run_times": {"this_property": ["r²SCAN DFPT Γ-point phonons, permittivity and Born charges with their ground state (12 atoms, 96 k-points, further k-points of its own for the field's response): 25 s on 16 vCPUs (Intel Xeon)."]}}